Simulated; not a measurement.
{"formula": "Na2ZnFe(PO4)2", "space_group": "P2_1/c", "property": "Bader charges", "method": {"name": "r²SCAN+U (U = 2.5 eV on Fe), with Bader's analysis of the density", "program": "our DFT code", "known_error": "In our tests on over 100 crystals, our DFT code's and VASP's mean charges of an element differed by 0.01 e in the median, and by about 0.3 e at most, in perchlorates, where our DFT code's match a calculation with all the electrons."}, "notes": ["A Bader charge is not an oxidation state: in a salt it's usually smaller, and in an alloy it also counts how the atoms share the space.", "Our own script averages the atoms' charges, and gives any maximum of the density on a bond between two like atoms of a non-metal or metalloid to those atoms.", "The remaining notes are on the crystal's structure and ground state.", "In our tests on oxides, the gap in r²SCAN with a U missed measured ones by 0.5 eV on average, and was about as often too wide as too narrow.", "r²SCAN+U can choose the wrong magnetic order, or give one to a crystal that really has none."], "structure": {"cell": {"a": 5.024, "b": 8.944, "c": 8.44, "beta": 126.1}, "sites": [["Na", "4e", 0.2878, 0.1488, 0.7555], ["Zn", "2a", 0, 0, 0], ["Fe", "2d", 0.5, 0, 0.5], ["P", "4e", 0.2094, 0.6761, 0.2472], ["O", "4e", 0.1177, 0.1215, 0.4374], ["O", "4e", 0.1962, 0.6497, 0.7461], ["O", "4e", 0.243, 0.6204, 0.4303], ["O", "4e", 0.5008, 0.6172, 0.2499]], "relaxed_in": "r²SCAN+U (U = 2.5 eV on Fe)", "starting_structure": "a calculated one from the Materials Project"}, "values": {"mean_charges_e": {"Na": 0.89, "Zn": 1.45, "Fe": 1.53, "P": 3.86, "O": -1.56}, "mean_basin_volumes_Å3": {"Na": 7.8, "Zn": 9.4, "Fe": 10.2, "P": 2.8, "O": 14.1}}, "ground_state": {"method": "r²SCAN+U", "program": "our DFT code", "energy_above_hull_meV_per_atom": 13, "magnetic_order": "antiferromagnetic"}, "run_times": {"this_property": ["Our DFT code, r²SCAN+U single point with Bader charges (28 atoms, 120 k-points, spin-polarised): 2.1 min on 16 vCPUs (Intel Xeon)."]}}